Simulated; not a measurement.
{"formula": "Na2BaNpCl8", "space_group": "P2/m", "property": "effective masses", "method": {"name": "r²SCAN+rVV10 without spin–orbit coupling or phonons, as the bare bands' conductivity masses, averaged over each edge's carriers at 300 K", "program": "The DFT code and BoltzTraP2 26.3.1", "known_error": "We have no test on magnets or on bands as narrow as its electrons', whose masses depend strongly on the functional, and whose real carriers often hop as small polarons."}, "notes": ["A carrier's mass is the harmonic mean over directions.", "The distance to the next band is the least at one k-point, among the states within 0.1 eV of the edge.", "A density-of-states mass is that of one band with both spins which would hold as many carriers.", "The moments are held in their order, which a real crystal may have lost at 300 K. Another order, even of nearly the same energy, can halve or double a heavy mass.", "Values are capped at 50 mₑ. A heavier mass is only rough, and the interpolation's noise can make it far too light.", "In reality an actinide's 5f bands are much changed by spin–orbit coupling and by correlation, which are left out, so the figures for any edge that is made of them are only a rough guide.", "Coordinates of k are in the reciprocal axes of the conventional cell.", "The remaining notes are on the crystal's structure and ground state.", "A partly filled 5f shell has several states in r²SCAN, and a calculation can end in one that is up to 0.1 eV per atom above the lowest, with another gap and another ranking of the magnetic orders.", "The ground state's moments on neptunium are the spins alone, without the orbital moments that spin–orbit coupling brings. The real moments on neptunium, and their order, may be quite different, or they may vanish.", "r²SCAN puts the filled 5f levels of neptunium too high and the empty ones too low, so the real gap may be much wider than r²SCAN's, as it was by 1.5 to 2 eV in our tests of three dioxides.", "r²SCAN+rVV10 can choose the wrong magnetic order, or give one to a crystal that really has none."], "caution": "Some of these results are doubtful; see the notes after them.", "values": {"electron_mass_mₑ": 15, "electron_masses_by_direction_mₑ": {"at 9° from [10−1]": 5.7, "at 11° from [101]": 49, "along b": "over 50"}, "electron_density_of_states_mass_mₑ": 9.3, "effective_density_of_conduction_states_at_300_K_per_cm3": 7.1e+20, "conduction_bottom_at": "zone-boundary point k = (0, 0, 0.5)", "distance_to_the_next_conduction_band_of_its_spin_eV": 0.0, "distance_to_the_conduction_bottom_of_the_other_spin_eV": 0.55, "hole_mass_mₑ": 1.5, "hole_masses_by_direction_mₑ": {"at 13° from [10−1]": 0.56, "at 16° from [101]": 4.7, "along b": "over 50"}, "hole_density_of_states_mass_mₑ": 3.7, "effective_density_of_valence_states_at_300_K_per_cm3": 1.8e+20, "valence_top_at": "Γ", "distance_to_the_next_valence_band_of_its_spin_eV": 0.32, "distance_to_the_valence_top_of_the_other_spin_eV": 0.0}, "structure": {"cell": {"a": 6.171, "b": 8.912, "c": 6.475, "beta": 89.35}, "sites": [["Na", "2i", 0, 0.2387, 0], ["Ba", "1g", 0.5, 0, 0.5], ["Np", "1h", 0.5, 0.5, 0.5], ["Cl", "2m", 0.1082, 0, 0.7606], ["Cl", "2n", 0.1624, 0.5, 0.7441], ["Cl", "4o", 0.3487, 0.2868, 0.2628]], "relaxed_in": "r²SCAN+rVV10", "starting_structure": "a calculated one from the Alexandria database"}, "ground_state": {"method": "r²SCAN+rVV10", "program": "dft", "energy_above_hull_meV_per_atom": 77, "magnetic_order": "ferromagnetic", "kind_of_order_is_decided_in_this_method": false}, "notes_on_the_results": {"notes": ["Electrons, whose edge lies at the zone-boundary point k = (0, 0, 0.5): 5.74 mₑ at 9° from [10−1], 49.3 at 11° from [101] and 95 along b, with a harmonic mean of 14.6. Their density-of-states mass, that of one band with both spins which would hold as many carriers as all their valleys do, is 9.25 mₑ. At the edge's own wavevector, the next band of its spin lies 0.11 eV higher. Among the states within 0.1 eV of the edge, that vertical distance falls to zero. The other spin's edge lies about 0.55 eV higher.", "Holes, whose edge lies at Γ: 0.56 mₑ at 13° from [10−1], 4.69 at 16° from [101] and 11000 along b, with a harmonic mean of 1.51. Their density-of-states mass, that of one band with both spins which would hold as many carriers as all their valleys do, is 3.71 mₑ. At the edge's own wavevector, the next band of its spin lies 0.45 eV lower. Among the states within 0.1 eV of the edge, that vertical distance falls to about 0.32 eV. The other spin's edge lies at about the same level.", "The gap of these bands, 1.39 eV, is well under HSE06's, 2.57, so their edges may be other states than the real ones, or have other shapes.", "The remaining notes are on the crystal's structure and ground state.", "The crystal's relaxation moved far from the starting structure.", "The magnetic order is undecided, since the lowest states are too close to rank with confidence."]}, "run_times": {"this_property": ["r²SCAN+rVV10 single point with band energies, 6 runs (12 atoms, 160 k-points, spin-polarised): from 41 s (bands at 1 k-point) to 5.1 min (bands at 320 k-points) on 16 vCPUs, summing to 16 min.", "BoltzTraP2, band interpolation and Boltzmann transport (12 atoms, 9 bands, 560 irreducible k-points): 7 s on 4 vCPUs (AMD EPYC).", "Together these used 4.2 vCPU-hours."]}}